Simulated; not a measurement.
{"formula": "ScCo2", "space_group": "R3m", "property": "relaxed structure and ground state", "method": {"name": "PBE0", "program": "dft", "in_general": "The crystal is relaxed with density functional theory in a plane-wave PAW code, using PBE0, a hybrid functional with a quarter of exact exchange, with spin. DFT starts from a learned potential's guess (PET-MAD or PET-OMat) where that lies near the starting structure, and from the starting structure too where the guess goes far. A few collinear magnetic orders are tried wherever a moment survives, and the relaxation keeps the starting symmetry unless such an order lowers it. All this is at 0 K, for perfectly ordered crystals, without zero-point energy, spin–orbit coupling, a Hubbard U or long-range dispersion forces. Here r²SCAN relaxes each crystal first and searches its magnetic orders. PBE0 then relaxes it again on a coarser k-mesh, and its energy is corrected to the usual mesh by the change that r²SCAN shows between the two. In HSE06, where we tested it, that leaves an error of about 2 meV per atom in an insulator, and up to 20 in a metal. Where both functionals give a crystal no moments and a gap of over 0.15 eV, and r²SCAN shows that the coarser mesh displaces its structure, that is corrected in the same way.", "caveats": ["In a magnetic alloy or element, PBE0 has several states of the d orbitals, and one of lower symmetry may lie below this one. In our tests in HSE06 one did in four of eight such metals, by 0.04 to 0.21 eV per atom.", "The hcp Co that was compared keeps the crystal's symmetry. In our tests in HSE06, a state of its d orbitals with lower symmetry lay up to 0.11 eV per atom below that, though still above fcc Co."]}, "notes": ["In a magnetic alloy or element, PBE0 has several states of the d orbitals, and one of lower symmetry may lie below this one. In our tests in HSE06 one did in four of eight such metals, by 0.04 to 0.21 eV per atom.", "PBE0 began from r²SCAN's result, and ran on a coarser k-mesh. Its energy is corrected to the usual mesh by the change that r²SCAN shows between the two, which in a metal leaves it uncertain by 5 to 20 meV per atom.", "The hcp Co that was compared keeps the crystal's symmetry. In our tests in HSE06, a state of its d orbitals with lower symmetry lay up to 0.11 eV per atom below that, though still above fcc Co."], "structure": {"cell": {"a": 4.837, "c": 26.561}, "sites": [["Sc", "3a", 0, 0, 0], ["Sc", "3a", 0, 0, 0.1144], ["Sc", "3a", 0, 0, 0.498], ["Sc", "3a", 0, 0, 0.6133], ["Co", "3a", 0, 0, 0.3037], ["Co", "3a", 0, 0, 0.8038], ["Co", "9b", 0.1651, 0.8349, 0.3887], ["Co", "9b", 0.1649, 0.8351, 0.8885]], "relaxed_in": "PBE0", "starting_structure": "a measured one from the Crystallography Open Database", "before_relaxation": {"space_group": "Fd-3m", "origin_choice": 2, "cell": {"a": 6.89}, "sites": [["Sc", "8a", 0.125, 0.125, 0.125], ["Co", "16d", 0.5, 0.5, 0.5]]}}, "values": {"volume_Å3_per_atom": 14.95, "density_g_per_cm3": 6.03, "formation_energy_eV_per_atom": -0.207, "band_gap_eV": 0.0, "magnetic_order": "ferrimagnetic", "net_spin_moment_μB_per_formula_unit": 0.1, "largest_atomic_spin_moment_μB": 2.01}, "measured": ["The calculation began from the structure of COD 1524430 (Voprosy Teorii i Primeneniya Redkozem Metal., Akad. Nauk SSSR 1983, 153, 1964)."], "notes_on_the_results": {"notes": ["Relaxed ScCo₂: space group R3m, 12 atoms in the primitive cell, 14.95 Å³ per atom, 6.03 g/cm³", "The crystal began in space group Fd-3m with 6 atoms in the primitive cell, and lost some of that symmetry.", "Neighbours: Sc1 and Sc4 have 12 Co (9 at 2.83 to 2.90 and 3 at 3.22 to 3.27 Å) and 4 Sc at 3.04 to 3.13 Å. Sc2 and Sc3 have 12 Co at 2.86 to 3.22 Å and 4 Sc at 3.04 to 3.10 Å. Co1 and Co2 have 6 Co at 2.59 to 2.65 Å and 6 Sc at 2.86 to 2.90 Å [icosahedron]. Co3 and Co4 have 6 Co at 2.39 to 2.65 Å and 6 Sc at 2.83 to 3.27 Å [icosahedron].", "Formation energy: −0.207 eV per atom, from hcp Sc (space group P6_3/mmc, ferromagnetic in the lowest state that our search found in PBE0, unlike the real metal) and ferromagnetic fcc Co (space group Fm-3m; PBE0 puts this form 130 meV per atom lower than hcp Co).", "Magnetism: ferrimagnetic, with a net moment of 0.10 μB per formula unit (μ₀M = 0.026 T). Spins are parallel out to 2.44 Å, and opposed in all of the Co2–Co3 pairs at 2.59 Å and in all of the Co1–Co4 pairs at 2.59 Å. The moments within atomic spheres, whose radii are about 0.4 of each atom's shortest bond and so grow with it, are Sc2 −0.08, Sc4 0.15, Sc1 −0.48, Sc3 0.51, Co3 2.01, Co4 −1.94, Co1 1.91, Co2 −1.90 μB. r²SCAN puts a state with other moments lower, but this is the lowest that PBE0 reached. In r²SCAN itself, the best order with opposed spins lies 72 meV per Co above parallel spins.", "r²SCAN had relaxed the crystal to 13.67 Å³ per atom.", "Band gap (PBE0): none, so it is a metal."]}, "run_times": {"this_calculation": ["r²SCAN single point, 2 runs (6 atoms, spin-polarised): 6 s (5×5×5 k-mesh) and 7 s (7×7×7 k-mesh, light settings) on 4 vCPUs.", "r²SCAN relaxation (6 atoms, 8×8×8 k-mesh, spin-polarised, 5 steps): 3 s on one H100 GPU.", "r²SCAN relaxation, 3 runs (spin-polarised): from 7 s (6 atoms, 8×8×8 k-mesh, 2 steps) to 21 s (12 atoms, 256 k-points, 7 steps) on 16 vCPUs, summing to 37 s.", "r²SCAN single point, 13 runs: from 4 s (6 atoms, 7×7×7 k-mesh, light settings) to 80 s (12 atoms, 578 k-points, spin-polarised) on 4 vCPUs, summing to 4.3 min.", "r²SCAN single point (12 atoms, 500 k-points, spin-polarised): 51 s on 16 vCPUs (Intel Xeon).", "PBE0 single point, 6 runs (spin-polarised): from 87 s (6 atoms, 6×6×6 k-mesh) to 16 min (12 atoms, 108 k-points) on 16 vCPUs, summing to 30 min.", "PBE0 relaxation, 3 runs (spin-polarised): from 4.9 min (6 atoms, 6×6×6 k-mesh, 4 steps) to 42 min (12 atoms, 108 k-points, 7 steps) on 16 vCPUs, summing to 88 min.", "Together these used 32 vCPU-hours and 3 s of an H100."]}}